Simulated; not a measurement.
{"formula": "BaSr3Ca2Mo2O12", "space_group": "R3m", "property": "effective masses", "method": {"name": "r²SCAN without spin–orbit coupling or phonons, as the bare bands' conductivity masses, averaged over each edge's carriers at 300 K", "program": "The DFT code and BoltzTraP2 26.3.1", "known_error": "In our tests against HSE06 with spin–orbit coupling, r²SCAN's mean masses were 8% off for the electrons of 12 semiconductors and 13% off for the holes of nine, which were mostly too light."}, "notes": ["A carrier's mass is the harmonic mean over directions.", "The distance to the next band is the least at one k-point, among the states within 0.1 eV of the edge.", "The calculated cell is nearly 2 copies of a smaller one. That folds the bands, so the next band can be the same one, brought from another wavevector.", "The remaining notes are on the crystal's structure and ground state.", "The gap in r²SCAN is typically 20 to 30% too narrow, by our tests."], "values": {"electron_mass_mₑ": 1.0, "electron_masses_by_direction_mₑ": {"in the ab plane": 1.0, "along c": 1.0}, "electron_density_of_states_mass_mₑ": 2.7, "effective_density_of_conduction_states_at_300_K_per_cm3": 1.1e+20, "distance_to_the_next_conduction_band_eV": 0.38, "hole_mass_mₑ": 2.5, "hole_masses_by_direction_mₑ": {"in the ab plane": 2.4, "along c": 2.7}, "hole_density_of_states_mass_mₑ": 5.4, "effective_density_of_valence_states_at_300_K_per_cm3": 3.1e+20, "distance_to_the_next_valence_band_eV": 0.01}, "structure": {"cell": {"a": 5.842, "c": 28.94}, "sites": [["Ba", "3a", 0, 0, -0.0011], ["Sr", "3a", 0, 0, 0.2416], ["Sr", "3a", 0, 0, 0.4948], ["Sr", "3a", 0, 0, 0.7472], ["Ca", "3a", 0, 0, 0.1242], ["Ca", "3a", 0, 0, 0.6242], ["Mo", "3a", 0, 0, 0.3753], ["Mo", "3a", 0, 0, 0.8747], ["O", "9b", 0.1568, 0.8432, 0.3394], ["O", "9b", 0.1559, 0.8441, 0.8376], ["O", "9b", 0.1798, 0.8202, 0.58], ["O", "9b", 0.1822, 0.8178, 0.0823]], "relaxed_in": "r²SCAN", "starting_structure": "a calculated one from the Materials Project"}, "ground_state": {"method": "r²SCAN", "program": "dft", "energy_above_hull_meV_per_atom": 52, "magnetic_order": "none"}, "run_times": {"this_property": ["r²SCAN single point with band energies, 2 runs (20 atoms, 32 k-points): 17 s (bands at 7 k-points) and 30 s (bands at 28 k-points) on 4 vCPUs (AMD EPYC).", "r²SCAN single point with band energies, 4 runs (20 atoms, 32 k-points): from 28 s (bands at 176 k-points) to 76 s (bands at 320 k-points) on 16 vCPUs (AMD EPYC), summing to 3.6 min.", "BoltzTraP2, band interpolation and Boltzmann transport (20 atoms, 11 bands, 433 irreducible k-points): 14 s on 4 vCPUs (AMD EPYC).", "Together these used 61 vCPU-minutes."]}}